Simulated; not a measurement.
{"material": "amorphous SiO₂/largely crystalline HfO₂ with an oxide layer of 50% Po and 50% Ta", "family": "dipole layers between amorphous silica and largely crystalline hafnia", "design": {"dopant": "Po", "codopant": "Ta", "share": 50}, "added_cations_1e14_per_cm2": {"Po": 3.63, "Ta": 3.63}, "method": "Learned potentials made this structure. NEP89 quenched the two films, and PET-MAD relaxed them, and then, with every mass set to 25 u, melted the middle of the stack at 5000 K, held it at 3200 K for 4.5 ps, cooled it to 1400 K in 9 ps and then to 100 K, and relaxed it. r²SCAN at 500 eV (PAW, Γ point, dipole correction) then relaxed it for up to 12 steps, towards 0.12 eV/Å. Atoms tagged 0 stayed where the potentials put them, and those tagged 2 moved as one body. The undoped stacks' and crystalline oxides' values were calculated beforehand in the DFT code, with the same PAW files. A threshold shift is the vacuum step of a blank, which is the same stack with a layer of HfO₂, less this stack's.", "check_against_measurements": "This method missed its check: for six elements, differences between mean shifts were 0.32 V off, where 0.25 was allowed and predicting no change gives 0.44. That supports a large change's direction, and not its size. The other quantities are unchecked. No measured shift was compared for Po.", "limits": "There is no silicon channel, gate metal or fixed charge, and the layer was put at the interface by hand. The potentials have no explicit long-range electrostatics. PET-MAD's energies favour large dipoles more than r²SCAN's do, so it probably exaggerates differences between layers. The slab's free faces can set its gap. The melt's height is fixed by an assumed volume for each oxide, which the added thickness mostly repeats.", "note": "This is one small glass. Its step scatters from glass to glass by 0.6 to 1.2 V, depending on the layer, so only the mean of many is a prediction. A state's shares are as the DFT code divides it among the atoms, and another division would give other shares.", "zero_of_the_shifts": "The blank only adds HfO₂ to HfO₂, which should shift nothing, yet its vacuum step lies 0.26 ± 0.05 V from that of the stack with no layer, for an unknown cause. So the zero of these shifts is unsure by about that much, and those from the blank were mostly more negative than the measured ones.", "threshold_shift_of_all_cells_V": {"mean": -0.796, "standard_error": 0.076, "cells": 125, "mean_from_the_stack_with_no_layer": -0.512}, "r2SCAN": {"vacuum_step_hafnia_less_silica_eV": -0.826, "slab_gap_eV": 3.306, "highest_filled_state_shares": {"Si": 0.0, "O": 0.96, "Hf": 0.04, "Ta": 0.0, "Po": 0.0}, "lowest_empty_state_shares": {"Si": 0.01, "O": 0.44, "Hf": 0.02, "Ta": 0.02, "Po": 0.5}, "threshold_shift_V": -0.702, "largest_force_left_eV_per_angstrom": 0.114, "dopants": {"Po": {"effective_coordination_number": 3.4, "oxygen_bond_angstrom": 2.07, "share_of_its_oxygens_on_Si": 0.36, "share_of_its_oxygens_on_Hf": 0.5}, "Ta": {"effective_coordination_number": 4.97, "oxygen_bond_angstrom": 1.947, "share_of_its_oxygens_on_Si": 0.1, "share_of_its_oxygens_on_Hf": 0.7}}, "Si_O_Si_bridges": 43, "oxygens_on_one_Si": 10, "O_O_bonds": 0}, "structure_from_the_learned_potentials": {"cell_angstrom": [10.5, 10.5, 30.0], "elements": "Si O O O O O O O O O Si O Si O O Si Si Si O O O O Si O O O O O Si O O Si O O O Si Si O O O O O O O O Si O Si O O Si Si Si O Si Si Si Si O O Si O O Si O O O Si O O Si O O O Hf Hf Hf O O Hf Hf O O O O Hf O O O Hf O O Hf O O O Hf O O Hf Hf Hf O Hf O O O O Hf O Hf O O O Hf Hf O O O O Hf O Hf O Hf O O O O Hf O O O O O O O Hf O O O O Hf Hf Ta O Po O O O Po O O O O O O O O Po O O O Po Ta O Ta O Ta O", "tags": "10111111100010110000100100100100111111000100100010111111100011001100011121121111111122221112121212122121122122222111212221212212122211211121122211111111111111111111111111", "positions_angstrom": [[6.013, 4.78, 12.089], [1.604, 3.578, 8.804], [8.857, 1.496, 10.074], [0.567, 2.936, 11.254], [7.536, 5.42, 12.17], [8.07, 9.558, 9.847], [7.234, 0.4, 11.9], [5.624, 4.95, 10.539], [5.518, 9.316, 10.722], [5.848, 6.997, 9.166], [1.526, 3.075, 7.271], [8.261, 9.441, 5.539], [8.533, 1.368, 11.68], [1.726, 1.472, 7.205], [0.016, 8.889, 13.125], [0.307, 7.338, 13.068], [8.939, 3.014, 6.186], [4.393, 4.19, 7.213], [9.164, 0.213, 7.662], [5.529, 4.785, 6.154], [4.636, 1.252, 10.56], [5.599, 0.946, 6.368], [9.341, 0.075, 6.045], [9.759, 6.682, 12.009], [7.541, 5.536, 7.724], [2.897, 3.779, 6.607], [5.731, 3.19, 12.175], [0.413, 10.182, 5.783], [8.28, 0.438, 8.983], [1.814, 7.095, 12.476], [4.138, 5.215, 8.445], [7.196, 8.347, 6.172], [1.462, 5.235, 10.74], [7.45, 8.117, 11.94], [0.548, 9.99, 10.691], [0.46, 10.237, 12.328], [1.561, 9.246, 9.66], [0.448, 9.58, 17.358], [1.435, 9.415, 8.023], [3.192, 10.084, 6.135], [8.231, 4.339, 5.482], [9.707, 0.703, 12.517], [5.116, 2.912, 7.908], [6.744, 0.899, 8.698], [8.354, 6.664, 9.918], [7.1, 5.345, 6.164], [7.702, 2.66, 7.209], [7.386, 6.855, 8.668], [2.981, 9.684, 10.292], [7.171, 6.848, 5.484], [1.744, 3.679, 10.417], [4.76, 5.972, 9.698], [4.374, 2.385, 11.7], [8.386, 2.822, 12.376], [4.442, 10.266, 9.974], [8.23, 6.746, 11.522], [7.067, 9.483, 11.131], [1.708, 10.411, 6.767], [7.702, 8.119, 7.701], [9.097, 1.572, 5.394], [3.354, 7.437, 17.071], [5.225, 1.976, 17.138], [4.488, 10.1, 8.364], [6.295, 1.896, 7.506], [1.344, 7.659, 9.878], [3.221, 3.323, 10.982], [5.653, 8.899, 6.189], [4.717, 10.113, 6.755], [10.487, 3.394, 6.696], [3.874, 1.819, 13.093], [2.088, 6.685, 10.917], [3.668, 6.718, 10.61], [4.567, 5.89, 24.606], [9.138, 7.685, 18.999], [2.624, 7.424, 20.488], [6.006, 9.393, 23.079], [10.123, 2.302, 19.163], [8.731, 5.583, 20.227], [3.557, 0.574, 15.646], [7.631, 0.647, 20.508], [5.061, 9.372, 19.209], [0.032, 6.524, 14.433], [3.808, 7.777, 18.599], [6.335, 5.944, 21.005], [2.125, 5.892, 24.555], [0.755, 2.392, 23.074], [9.817, 9.392, 24.606], [4.891, 0.643, 22.788], [2.545, 6.059, 16.952], [2.379, 1.741, 14.355], [0.758, 4.103, 19.063], [10.14, 7.642, 22.791], [6.821, 7.652, 16.782], [4.892, 7.641, 22.792], [1.015, 5.862, 20.972], [10.141, 4.143, 22.79], [10.236, 9.369, 19.277], [2.125, 2.392, 24.547], [1.174, 7.654, 19.151], [8.671, 4.14, 24.183], [6.008, 2.392, 23.084], [7.276, 4.199, 20.525], [9.817, 5.891, 24.606], [7.632, 7.586, 20.451], [0.955, 9.575, 20.924], [4.891, 4.14, 22.792], [2.167, 0.639, 22.592], [6.18, 2.432, 20.966], [0.756, 5.892, 23.08], [2.125, 9.395, 24.552], [3.419, 4.139, 24.18], [7.376, 2.394, 24.562], [7.419, 4.137, 22.599], [1.145, 0.855, 18.906], [2.345, 4.039, 20.422], [10.405, 6.06, 19.22], [7.419, 0.647, 22.599], [3.598, 2.293, 20.45], [7.418, 7.641, 22.598], [4.566, 9.391, 24.603], [3.419, 0.64, 24.178], [0.995, 2.318, 20.945], [6.005, 5.89, 23.082], [3.479, 5.659, 20.404], [3.42, 7.64, 24.181], [7.376, 9.395, 24.552], [6.227, 9.317, 20.922], [2.169, 4.143, 22.593], [1.396, 1.55, 16.298], [8.67, 7.641, 24.182], [9.819, 2.39, 24.603], [10.14, 0.641, 22.788], [0.715, 2.953, 14.106], [5.512, 9.698, 14.306], [4.566, 2.389, 24.606], [8.978, 2.971, 17.568], [3.574, 9.304, 20.661], [2.405, 0.573, 20.495], [7.376, 5.893, 24.554], [6.048, 0.709, 19.206], [8.694, 9.366, 20.778], [2.168, 7.641, 22.597], [0.756, 9.392, 23.078], [8.671, 0.641, 24.182], [4.997, 2.398, 18.948], [3.315, 3.527, 18.393], [7.428, 3.354, 16.356], [8.694, 7.939, 16.199], [8.682, 2.573, 20.497], [6.475, 7.865, 18.804], [2.105, 4.036, 16.76], [9.044, 0.552, 19.003], [10.343, 5.728, 17.19], [6.789, 7.317, 14.666], [1.698, 0.328, 13.118], [5.101, 5.639, 13.1], [3.251, 3.523, 15.245], [4.763, 7.169, 16.178], [2.719, 8.764, 16.438], [10.05, 3.918, 12.85], [6.208, 3.818, 18.806], [3.496, 0.24, 18.546], [8.722, 4.384, 14.977], [4.968, 7.57, 14.045], [5.479, 0.418, 15.723], [7.535, 5.757, 16.846], [2.037, 0.008, 17.165], [7.016, 1.515, 15.312], [9.225, 6.175, 15.844], [5.855, 9.611, 17.028]]}, "structure_after_r2SCAN": {"cell_angstrom": [10.5, 10.5, 30.0], "elements": "Si O O O O O O O O O Si O Si O O Si Si Si O O O O Si O O O O O Si O O Si O O O Si Si O O O O O O O O Si O Si O O Si Si Si O Si Si Si Si O O Si O O Si O O O Si O O Si O O O Hf Hf Hf O O Hf Hf O O O O Hf O O O Hf O O Hf O O O Hf O O Hf Hf Hf O Hf O O O O Hf O Hf O O O Hf Hf O O O O Hf O Hf O Hf O O O O Hf O O O O O O O Hf O O O O Hf Hf Ta O Po O O O Po O O O O O O O O Po O O O Po Ta O Ta O Ta O", "tags": "10111111100010110000100100100100111111000100100010111111100011001100011121121111111122221112121212122121122122222111212221212212122211211121122211111111111111111111111111", "positions_angstrom": [[6.104, 4.663, 12.018], [1.604, 3.578, 8.804], [8.904, 1.44, 10.098], [0.72, 2.785, 11.257], [7.616, 5.303, 12.121], [8.062, 9.537, 9.828], [7.347, 0.291, 11.954], [5.737, 4.878, 10.462], [5.539, 9.284, 10.747], [5.848, 6.997, 9.166], [1.526, 3.075, 7.271], [8.261, 9.441, 5.539], [8.636, 1.26, 11.712], [1.726, 1.472, 7.205], [-0.067, 8.733, 13.23], [0.328, 7.203, 13.066], [8.939, 3.014, 6.186], [4.393, 4.19, 7.213], [9.164, 0.213, 7.662], [5.529, 4.785, 6.154], [4.685, 1.212, 10.463], [5.599, 0.946, 6.368], [9.341, 0.075, 6.045], [9.8, 6.575, 11.982], [7.541, 5.536, 7.724], [2.897, 3.779, 6.607], [5.811, 3.075, 12.094], [0.413, 10.182, 5.783], [8.28, 0.438, 8.983], [1.83, 7.121, 12.424], [4.138, 5.215, 8.445], [7.196, 8.347, 6.172], [1.511, 5.148, 10.83], [7.462, 8.01, 11.905], [0.551, 9.705, 10.747], [0.505, 10.011, 12.374], [1.601, 9.132, 9.64], [0.672, 9.105, 17.316], [1.435, 9.415, 8.023], [3.192, 10.084, 6.135], [8.231, 4.339, 5.482], [9.861, 0.617, 12.51], [5.116, 2.912, 7.908], [6.744, 0.899, 8.698], [8.384, 6.631, 9.889], [7.1, 5.345, 6.164], [7.702, 2.66, 7.209], [7.386, 6.855, 8.668], [2.994, 9.637, 10.287], [7.171, 6.848, 5.484], [1.819, 3.616, 10.41], [4.814, 5.915, 9.702], [4.436, 2.315, 11.615], [8.536, 2.708, 12.424], [4.463, 10.206, 9.969], [8.275, 6.65, 11.495], [7.098, 9.412, 11.136], [1.708, 10.411, 6.767], [7.702, 8.119, 7.701], [9.097, 1.572, 5.394], [3.583, 6.984, 17.036], [5.465, 1.534, 17.153], [4.488, 10.1, 8.364], [6.295, 1.896, 7.506], [1.508, 7.519, 9.754], [3.333, 3.308, 10.903], [5.653, 8.899, 6.189], [4.717, 10.113, 6.755], [10.487, 3.394, 6.696], [3.904, 1.666, 12.953], [2.156, 6.605, 10.911], [3.75, 6.599, 10.693], [4.73, 5.375, 24.566], [9.32, 7.165, 18.963], [2.8, 6.934, 20.462], [6.169, 8.878, 23.04], [10.309, 1.803, 19.124], [8.925, 5.072, 20.188], [3.78, 0.187, 15.574], [7.833, 0.126, 20.471], [5.236, 8.888, 19.192], [0.168, 6.24, 14.358], [3.996, 7.287, 18.58], [6.518, 5.439, 20.954], [2.288, 5.377, 24.515], [0.918, 1.877, 23.034], [9.981, 8.876, 24.566], [5.054, 0.128, 22.748], [2.784, 5.606, 16.875], [2.567, 1.395, 14.34], [0.958, 3.6, 19.009], [10.303, 7.127, 22.752], [7.04, 7.27, 16.74], [5.055, 7.126, 22.753], [1.19, 5.349, 20.928], [10.304, 3.628, 22.75], [10.422, 8.846, 19.223], [2.288, 1.877, 24.508], [1.357, 7.141, 19.112], [8.834, 3.625, 24.143], [6.172, 1.876, 23.045], [7.483, 3.708, 20.497], [9.981, 5.376, 24.566], [7.801, 7.078, 20.411], [1.134, 9.07, 20.865], [5.054, 3.625, 22.752], [2.33, 0.124, 22.553], [6.332, 1.957, 20.898], [0.92, 5.378, 23.04], [2.288, 8.88, 24.513], [3.582, 3.624, 24.141], [7.539, 1.879, 24.522], [7.582, 3.622, 22.559], [1.351, 0.39, 18.854], [2.528, 3.543, 20.404], [10.596, 5.549, 19.187], [7.582, 0.132, 22.559], [3.774, 1.783, 20.433], [7.581, 7.126, 22.558], [4.729, 8.876, 24.564], [3.582, 0.125, 24.138], [1.16, 1.815, 20.9], [6.168, 5.375, 23.042], [3.651, 5.168, 20.39], [3.583, 7.125, 24.142], [7.539, 8.88, 24.513], [6.411, 8.808, 20.888], [2.332, 3.628, 22.554], [1.6, 1.14, 16.289], [8.834, 7.126, 24.142], [9.982, 1.875, 24.563], [10.303, 0.126, 22.748], [0.968, 2.704, 14.104], [5.754, 9.424, 14.207], [4.73, 1.874, 24.567], [9.154, 2.551, 17.555], [3.759, 8.815, 20.64], [2.577, 0.071, 20.462], [7.539, 5.378, 24.515], [6.234, 0.21, 19.193], [8.883, 8.858, 20.723], [2.332, 7.126, 22.558], [0.919, 8.877, 23.038], [8.835, 0.126, 24.143], [5.214, 1.932, 18.978], [3.549, 3.085, 18.401], [7.617, 2.987, 16.359], [8.925, 7.55, 16.212], [8.855, 2.054, 20.452], [6.667, 7.422, 18.757], [2.35, 3.595, 16.77], [9.245, 0.049, 18.956], [10.601, 5.288, 17.138], [6.986, 7.049, 14.632], [1.813, -0.02, 13.138], [5.187, 5.492, 13.044], [3.518, 3.085, 15.293], [4.988, 6.752, 16.152], [2.973, 8.332, 16.399], [10.258, 3.677, 12.9], [6.44, 3.35, 18.76], [3.68, -0.251, 18.511], [8.954, 4.019, 14.975], [5.151, 7.356, 14.06], [5.712, 0.067, 15.699], [7.74, 5.362, 16.794], [2.234, -0.433, 17.117], [7.226, 1.194, 15.281], [9.452, 5.79, 15.839], [6.073, 9.204, 16.951]]}, "run_times": ["melt and quench of 2 cells with the learned potential PET-MAD, 64 runs (170 atoms): 2,126 to 9,686 s each on 4 vCPUs (AMD EPYC, Intel Xeon).", "r²SCAN relaxation, 126 runs (170 atoms): 477 to 2,727 s each on 16 vCPUs (AMD EPYC, Intel Xeon).", "HSE06 single point, 4 runs (170 atoms): 732 to 1,342 s each on 16 vCPUs (AMD EPYC, Intel Xeon)."]}